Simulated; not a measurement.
{"formula": "LaPdBi", "space_group": "F-43m", "property": "relaxed structure and ground state", "method": {"name": "B3LYP", "program": "dft", "in_general": "The crystal is relaxed with density functional theory in a plane-wave PAW code, using B3LYP, a hybrid functional that was fitted to molecules, with a fifth of exact exchange, with spin. DFT starts from a learned potential's guess (PET-MAD or PET-OMat) where that lies near the starting structure, and from the starting structure too where the guess goes far. A few collinear magnetic orders are tried wherever a moment survives, and the relaxation keeps the starting symmetry unless such an order lowers it. All this is at 0 K, for perfectly ordered crystals, without zero-point energy, spin–orbit coupling, a Hubbard U or long-range dispersion forces. Here r²SCAN relaxes each crystal first and searches its magnetic orders. B3LYP then relaxes it again on a coarser k-mesh, and its energy is corrected to the usual mesh by the change that r²SCAN shows between the two. In HSE06, where we tested it, that leaves an error of about 2 meV per atom in an insulator, and up to 20 in a metal. Where both functionals give a crystal no moments and a gap of over 0.15 eV, and r²SCAN shows that the coarser mesh displaces its structure, that is corrected in the same way.", "caveats": ["Spin–orbit coupling, which is left out, may narrow or close this gap. In our tests on 266 insulators with bismuth, pooled over methods from PBE and r²SCAN to hybrids and G₀W₀, it took 0.45 eV off the gap in the median, and up to 1.7."]}, "values": {"volume_Å3_per_atom": 28.95, "density_g_per_cm3": 8.69, "formation_energy_eV_per_atom": -1.237, "band_gap_eV": 0.86, "least_direct_gap_eV": 0.86, "magnetic_order": "none"}, "structure": {"cell": {"a": 7.03}, "sites": [["La", "4a", 0, 0, 0], ["Pd", "4c", 0.25, 0.25, 0.25], ["Bi", "4b", 0.5, 0.5, 0.5]], "relaxed_in": "B3LYP", "starting_structure": "a calculated one from the Materials Project", "before_relaxation": {"space_group": "F-43m", "cell": {"a": 6.925}, "sites": [["La", "4a", 0, 0, 0], ["Pd", "4c", 0.25, 0.25, 0.25], ["Bi", "4b", 0.5, 0.5, 0.5]]}}, "notes_on_the_results": {"notes": ["Relaxed LaPdBi: space group F-43m, 3 atoms in the primitive cell, 28.95 Å³ per atom, 8.69 g/cm³", "Neighbours: La has 4 Pd at 3.04 Å and 6 Bi at 3.52 Å. Pd has 4 Bi at 3.04 Å and 4 La at 3.04 Å. Bi has 4 Pd at 3.04 Å and 6 La at 3.52 Å.", "Formation energy: −1.237 eV per atom, from double hcp La (space group P6_3/mmc), fcc Pd (space group Fm-3m, ferromagnetic in the lowest state that our search found in B3LYP, unlike the real metal) and rhombohedral Bi (space group R-3m).", "Magnetism: no moments. No lower state with moments came from a search in r²SCAN, or from a start with high spins in B3LYP.", "r²SCAN had relaxed the crystal to 27.67 Å³ per atom.", "Band gap (B3LYP): 0.86 eV, direct, at Γ. Spin–orbit coupling, which is left out, may narrow or close this gap. In our tests on 266 insulators with bismuth, pooled over methods from PBE and r²SCAN to hybrids and G₀W₀, it took 0.45 eV off the gap in the median, and up to 1.7. On this structure r²SCAN's gap is 0.37 eV, and direct."]}, "run_times": {"this_calculation": ["r²SCAN single point, 6 runs (3 atoms): from 2 s (5×5×5 k-mesh, light settings) to 19 s (8×8×8 k-mesh) on 4 vCPUs, summing to 39 s.", "r²SCAN relaxation (3 atoms, 6×6×6 k-mesh, 4 steps): 15 s on 4 vCPUs (Intel Xeon).", "B3LYP single point, 3 runs (3 atoms): from 8 s (6×6×6 k-mesh) to 25 s (5×5×5 k-mesh, spin-polarised) on 16 vCPUs (AMD EPYC), summing to 46 s.", "B3LYP single point (3 atoms, 5×5×5 k-mesh, spin-polarised): 14 s on 16 vCPUs (AMD EPYC).", "B3LYP relaxation (3 atoms, 5×5×5 k-mesh, 4 steps): 10 s on 16 vCPUs (AMD EPYC).", "r²SCAN single point with band energies, 3 runs (3 atoms, 7×7×7 k-mesh): from 3 s (bands at 8 k-points) to 13 s (bands at 69 k-points) on 4 vCPUs, summing to 23 s.", "B3LYP single point with band energies (3 atoms, 6×6×6 k-mesh, bands at 1 k-point): 30 s on 16 vCPUs (AMD EPYC).", "Together these used 32 vCPU-minutes."]}}